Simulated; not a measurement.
{"formula": "YMnGaO5", "space_group": "Pbam", "property": "band gap", "method": {"name": "HSE06, without phonons or spin–orbit coupling", "program": "dft", "known_error": "In our tests on 44 magnetic insulators of 3d metals, HSE06 missed the measured gap, mostly an edge of absorption, by 0.7 eV on average, and was usually too wide."}, "notes": ["The least direct gap is taken within one spin.", "Excitations within a partly filled d shell can absorb light far below this gap.", "Coordinates of k are in the reciprocal axes of the conventional cell.", "The remaining notes are on the crystal's structure and ground state.", "r²SCAN+U can choose the wrong magnetic order, or give one to a crystal that really has none."], "caution": "The crystal's structure or ground state is in some doubt; see the notes after the results.", "values": {"band_gap_eV": 3.38, "gap_type": "indirect", "valence_top_at": "zone-boundary point k = (0, 0, 0.5)", "conduction_bottom_at": "Γ", "least_direct_gap_eV": 3.48, "least_direct_gap_at": "Γ", "sizes_of_the_largest_moments_within_atomic_spheres_μB": {"Mn": 2.62}}, "structure": {"cell": {"a": 7.269, "b": 8.466, "c": 5.672}, "sites": [["Y", "4g", 0.1339, 0.3311, 0], ["Mn", "4e", 0, 0, 0.2516], ["Ga", "4h", 0.1081, 0.646, 0.5], ["O", "4f", 0, 0.5, 0.2719], ["O", "4g", 0.1604, 0.057, 0], ["O", "4h", 0.1508, 0.0697, 0.5], ["O", "8i", 0.106, 0.7948, 0.2438]], "relaxed_in": "r²SCAN+U (U = 1.7 eV on Mn)", "starting_structure": "a calculated one from the Materials Project"}, "ground_state": {"method": "r²SCAN+U", "program": "dft", "energy_above_hull_meV_per_atom": 0, "band_gap_eV": 2.31, "magnetic_order": "ferromagnetic", "kind_of_order_is_decided_in_this_method": false}, "notes_on_the_results": {"notes": ["Both edges belong to the majority spin.", "The remaining notes are on the crystal's structure and ground state.", "The magnetic order is undecided, since the lowest states are too close to rank with confidence.", "The gap depends on the order: in r²SCAN+U and on the same k-points, another state, with opposed spins and no net moment, has a gap that is 0.26 eV wider."]}, "run_times": {"this_property": ["HSE06 single point with band energies (32 atoms, 24 k-points, bands at 6 k-points, spin-polarised): 86 s on 16 vCPUs (AMD EPYC)."]}}